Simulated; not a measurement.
{"series": "Wet etching by HBr, with 3 further water molecules: Al(OH)₂(H₂O) bound to an element of group V", "what_changes": "the group that leaves", "about": "These values are gathered from the members' own records, and the series may have further members that aren't given here. A pair of members is compared in the methods that have both. The methods disagree on it if two put it in opposite orders, each by more than any stated margin, and it's otherwise too close to tell if one is within that margin. Signs are counted likewise. A percentage is null where the mean size is within the margin. Agreement between methods doesn't show that they're right.", "quantities": [{"quantity": "the free-energy barrier at 25 °C, in kJ/mol, as the largest rise from the separate reactants, their complex or an intermediate", "methods_and_checks": ["Each cluster is a free molecule, whose name gives the bond that breaks after a dash, or as atoms 1 and 2 of its SMILES, and one step's rate isn't a film's etch rate. The functionals' values are def2-TZVPD single points by PySCF 2.15.1, in SMD water unless another continuum is named, on B3LYP-D4's structures, which a learned potential proposed, and with B3LYP-D4's vibrations. Any CCSD(T) is Psi4 1.11's DLPNO, with MP2's correction to the basis limit and ωB97M-V's solvation. The separate reactants are the cluster alone, and the etchant with its waters, each at 1 mol/L but for water, which is pure. Every method's barrier is along the path whose top is the lowest found by ωB97M-V, though it may start from a minimum beside that path, and every method's highest free energy is on that same path, which needn't be the lowest by the other methods. These calculations missed their check against measurements. ωB97M-V's barriers are 13 kJ/mol (17%) off on average for molecules in water, and order 49 of 53 clearly different pairs rightly, but its differences are about as far off as the measured ones are large. Against films' etch rates it's 27 kJ/mol (30%) off for Si, Ge and their compounds, and 44 (54%) too low for metals' oxides. It orders only 24 of 35 clear pairs of films rightly, and wrongly makes nitride faster than silica in dilute HF, and Ge slower than Si in H₂O₂.", "A metal starts with at most four neighbours here, fewer than it has in many solids, and so may react far more easily than its film. Its levels include its uptake of water, which is taken to be fast, so they aren't like for like with a nonmetal's. It can take up only the case's own few waters, which it shares with any second metal, so it may still have too few.", "The etchant's parts start together, and the cost of bringing them together from a dilute bath is left out."], "members": [{"member": "Al(OH)₂(H₂O)–NH₂", "note": "Binding first. Its zero leaves out the coming together of Br⁻ and H₃O⁺ from a dilute bath, whose free energy is +25 kJ/mol by ωB97M-V at 1 mol/L, from three waters round each. The cluster's form has NH₃(Al) and OH(Al) in place of the named form's NH₂(Al) and OH₂(Al), since none was found that is clearly lower by ωB97M-V.", "ωB97M-V": 55.9, "PBE0-D3(BJ)": 56.6, "r²SCAN-D4": 61.0, "LC-ωPBE-D3(BJ)": 55.4, "ωB97M-V in C-PCM": 56.1}, {"member": "Al(OH)₂(H₂O)–PH₂", "note": "Binding first. Its zero leaves out the coming together of Br⁻ and H₃O⁺ from a dilute bath, whose free energy is +25 kJ/mol by ωB97M-V at 1 mol/L, from three waters round each.", "ωB97M-V": 40.8, "PBE0-D3(BJ)": 35.2, "r²SCAN-D4": 40.4, "LC-ωPBE-D3(BJ)": 37.2, "ωB97M-V in C-PCM": 37.7}, {"member": "Al(OH)₂(H₂O)–AsH₂", "note": "Direct. Its zero leaves out the coming together of Br⁻ and H₃O⁺ from a dilute bath, whose free energy is +25 kJ/mol by ωB97M-V at 1 mol/L, from three waters round each.", "ωB97M-V": 52.3, "PBE0-D3(BJ)": 34.4, "r²SCAN-D4": 40.1, "LC-ωPBE-D3(BJ)": 40.1, "ωB97M-V in C-PCM": 62.0}], "agreement": {"margin": 4.0, "all methods": {"on_each_member's_sign": {"agree": 3, "disagree": 0}, "on_each_pair's_order": {"agree": 1, "disagree": 1, "too_close_to_tell": 1}}, "PBE0-D3(BJ) against ωB97M-V": {"on_each_member's_sign": {"agree": 3, "disagree": 0}, "on_each_pair's_order": {"agree": 1, "disagree": 0, "too_close_to_tell": 2}, "mean_difference": -7.6, "mean_absolute_difference_as_percent_of_the_mean_size": 16.2, "mean_absolute_difference_in_changes_between_members_as_percent_of_their_mean_size": 123.2}, "r²SCAN-D4 against ωB97M-V": {"on_each_member's_sign": {"agree": 3, "disagree": 0}, "on_each_pair's_order": {"agree": 1, "disagree": 0, "too_close_to_tell": 2}, "mean_difference": -2.5, "mean_absolute_difference_as_percent_of_the_mean_size": 11.9, "mean_absolute_difference_in_changes_between_members_as_percent_of_their_mean_size": 114.6}, "LC-ωPBE-D3(BJ) against ωB97M-V": {"on_each_member's_sign": {"agree": 3, "disagree": 0}, "on_each_pair's_order": {"agree": 1, "disagree": 0, "too_close_to_tell": 2}, "mean_difference": -5.43, "mean_absolute_difference_as_percent_of_the_mean_size": 10.9, "mean_absolute_difference_in_changes_between_members_as_percent_of_their_mean_size": 77.5}, "ωB97M-V in C-PCM against ωB97M-V": {"on_each_member's_sign": {"agree": 3, "disagree": 0}, "on_each_pair's_order": {"agree": 2, "disagree": 0, "too_close_to_tell": 1}, "mean_difference": 2.27, "mean_absolute_difference_as_percent_of_the_mean_size": 8.7, "mean_absolute_difference_in_changes_between_members_as_percent_of_their_mean_size": 84.8}}}, {"quantity": "the path's highest free energy above the separate reactants at 25 °C, in kJ/mol", "methods_and_checks": ["Each cluster is a free molecule, whose name gives the bond that breaks after a dash, or as atoms 1 and 2 of its SMILES, and one step's rate isn't a film's etch rate. The functionals' values are def2-TZVPD single points by PySCF 2.15.1, in SMD water unless another continuum is named, on B3LYP-D4's structures, which a learned potential proposed, and with B3LYP-D4's vibrations. Any CCSD(T) is Psi4 1.11's DLPNO, with MP2's correction to the basis limit and ωB97M-V's solvation. The separate reactants are the cluster alone, and the etchant with its waters, each at 1 mol/L but for water, which is pure. Every method's barrier is along the path whose top is the lowest found by ωB97M-V, though it may start from a minimum beside that path, and every method's highest free energy is on that same path, which needn't be the lowest by the other methods. These calculations missed their check against measurements. ωB97M-V's barriers are 13 kJ/mol (17%) off on average for molecules in water, and order 49 of 53 clearly different pairs rightly, but its differences are about as far off as the measured ones are large. Against films' etch rates it's 27 kJ/mol (30%) off for Si, Ge and their compounds, and 44 (54%) too low for metals' oxides. It orders only 24 of 35 clear pairs of films rightly, and wrongly makes nitride faster than silica in dilute HF, and Ge slower than Si in H₂O₂.", "A metal starts with at most four neighbours here, fewer than it has in many solids, and so may react far more easily than its film. Its levels include its uptake of water, which is taken to be fast, so they aren't like for like with a nonmetal's. It can take up only the case's own few waters, which it shares with any second metal, so it may still have too few.", "The etchant's parts start together, and the cost of bringing them together from a dilute bath is left out."], "members": [{"member": "Al(OH)₂(H₂O)–NH₂", "ωB97M-V": 32.6, "PBE0-D3(BJ)": 36.2, "r²SCAN-D4": 37.1, "LC-ωPBE-D3(BJ)": 34.8, "ωB97M-V in C-PCM": 23.9}, {"member": "Al(OH)₂(H₂O)–PH₂", "ωB97M-V": 20.7, "PBE0-D3(BJ)": 3.9, "r²SCAN-D4": 1.8, "LC-ωPBE-D3(BJ)": 10.4, "ωB97M-V in C-PCM": 8.3}, {"member": "Al(OH)₂(H₂O)–AsH₂", "ωB97M-V": 26.3, "PBE0-D3(BJ)": 11.3, "r²SCAN-D4": 10.2, "LC-ωPBE-D3(BJ)": 15.7, "ωB97M-V in C-PCM": 25.0}], "agreement": {"margin": 4.0, "all methods": {"on_each_member's_sign": {"agree": 2, "disagree": 0, "too_close_to_tell": 1}, "on_each_pair's_order": {"agree": 2, "disagree": 0, "too_close_to_tell": 1}}, "PBE0-D3(BJ) against ωB97M-V": {"on_each_member's_sign": {"agree": 2, "disagree": 0, "too_close_to_tell": 1}, "on_each_pair's_order": {"agree": 3, "disagree": 0}, "mean_difference": -9.4, "mean_absolute_difference_as_percent_of_the_mean_size": 44.5, "mean_absolute_difference_in_changes_between_members_as_percent_of_their_mean_size": 171.4}, "r²SCAN-D4 against ωB97M-V": {"on_each_member's_sign": {"agree": 2, "disagree": 0, "too_close_to_tell": 1}, "on_each_pair's_order": {"agree": 3, "disagree": 0}, "mean_difference": -10.2, "mean_absolute_difference_as_percent_of_the_mean_size": 49.6, "mean_absolute_difference_in_changes_between_members_as_percent_of_their_mean_size": 196.6}, "LC-ωPBE-D3(BJ) against ωB97M-V": {"on_each_member's_sign": {"agree": 3, "disagree": 0}, "on_each_pair's_order": {"agree": 3, "disagree": 0}, "mean_difference": -6.23, "mean_absolute_difference_as_percent_of_the_mean_size": 29.0, "mean_absolute_difference_in_changes_between_members_as_percent_of_their_mean_size": 107.6}, "ωB97M-V in C-PCM against ωB97M-V": {"on_each_member's_sign": {"agree": 3, "disagree": 0}, "on_each_pair's_order": {"agree": 2, "disagree": 0, "too_close_to_tell": 1}, "mean_difference": -7.47, "mean_absolute_difference_as_percent_of_the_mean_size": 28.1, "mean_absolute_difference_in_changes_between_members_as_percent_of_their_mean_size": 93.3}}}, {"quantity": "the free energy of the whole reaction with the neutral reagent, between separate molecules with no explicit water at 25 °C, in kJ/mol", "methods_and_checks": ["Each cluster is a free molecule, whose name gives the bond that breaks after a dash, or as atoms 1 and 2 of its SMILES, and one step's rate isn't a film's etch rate. The functionals' values are def2-TZVPD single points by PySCF 2.15.1, in SMD water unless another continuum is named, on B3LYP-D4's structures, which a learned potential proposed, and with B3LYP-D4's vibrations. Any CCSD(T) is Psi4 1.11's DLPNO, with MP2's correction to the basis limit and ωB97M-V's solvation. The separate reactants are the cluster alone, and the etchant with its waters, each at 1 mol/L but for water, which is pure.", "Against eight measured equilibria, ωB97M-V's net reactions are 28 kJ/mol (109%) too favourable for the four in which HF replaces a borate's OH, and 6 (47%) off on average for the rest."], "members": [{"member": "Al(OH)₂(H₂O)–NH₂", "note": "The form of [NH2][Al]([OH])([OH])<-[OH2] that is used has NH₃(Al) and OH(Al) in place of the named form's NH₂(Al) and OH₂(Al), since none was found that is clearly lower by ωB97M-V.", "ωB97M-V": -11.6, "PBE0-D3(BJ)": -12.8, "r²SCAN-D4": -9.6, "LC-ωPBE-D3(BJ)": -8.8, "CCSD(T)": -11.2, "ωB97M-V in C-PCM": -8.4}, {"member": "Al(OH)₂(H₂O)–PH₂", "ωB97M-V": -131.5, "PBE0-D3(BJ)": -122.7, "r²SCAN-D4": -128.1, "LC-ωPBE-D3(BJ)": -125.3, "CCSD(T)": -130.0, "ωB97M-V in C-PCM": -131.0}, {"member": "Al(OH)₂(H₂O)–AsH₂", "ωB97M-V": -122.7, "PBE0-D3(BJ)": -115.1, "r²SCAN-D4": -121.2, "LC-ωPBE-D3(BJ)": -117.5, "CCSD(T)": -121.2, "ωB97M-V in C-PCM": -118.0}, {"member": "Al(OH)₂(H₂O)–SbH₂", "ωB97M-V": -123.7, "PBE0-D3(BJ)": -114.2, "r²SCAN-D4": -123.1, "LC-ωPBE-D3(BJ)": -117.5, "CCSD(T)": -120.6, "ωB97M-V in C-PCM": -118.3}], "agreement": {"margin": 4.0, "all methods": {"on_each_member's_sign": {"agree": 4, "disagree": 0}, "on_each_pair's_order": {"agree": 5, "disagree": 0, "too_close_to_tell": 1}}, "PBE0-D3(BJ) against ωB97M-V": {"on_each_member's_sign": {"agree": 4, "disagree": 0}, "on_each_pair's_order": {"agree": 5, "disagree": 0, "too_close_to_tell": 1}, "mean_difference": 6.18, "mean_absolute_difference_as_percent_of_the_mean_size": 7.0, "mean_absolute_difference_in_changes_between_members_as_percent_of_their_mean_size": 9.2}, "r²SCAN-D4 against ωB97M-V": {"on_each_member's_sign": {"agree": 4, "disagree": 0}, "on_each_pair's_order": {"agree": 5, "disagree": 0, "too_close_to_tell": 1}, "mean_difference": 1.88, "mean_absolute_difference_as_percent_of_the_mean_size": 1.9, "mean_absolute_difference_in_changes_between_members_as_percent_of_their_mean_size": 2.5}, "LC-ωPBE-D3(BJ) against ωB97M-V": {"on_each_member's_sign": {"agree": 4, "disagree": 0}, "on_each_pair's_order": {"agree": 5, "disagree": 0, "too_close_to_tell": 1}, "mean_difference": 5.1, "mean_absolute_difference_as_percent_of_the_mean_size": 5.2, "mean_absolute_difference_in_changes_between_members_as_percent_of_their_mean_size": 3.1}, "CCSD(T) against ωB97M-V": {"on_each_member's_sign": {"agree": 4, "disagree": 0}, "on_each_pair's_order": {"agree": 5, "disagree": 0, "too_close_to_tell": 1}, "mean_difference": 1.63, "mean_absolute_difference_as_percent_of_the_mean_size": 1.7, "mean_absolute_difference_in_changes_between_members_as_percent_of_their_mean_size": 2.2}, "ωB97M-V in C-PCM against ωB97M-V": {"on_each_member's_sign": {"agree": 4, "disagree": 0}, "on_each_pair's_order": {"agree": 5, "disagree": 0, "too_close_to_tell": 1}, "mean_difference": 3.45, "mean_absolute_difference_as_percent_of_the_mean_size": 3.5, "mean_absolute_difference_in_changes_between_members_as_percent_of_their_mean_size": 4.5}}}]}